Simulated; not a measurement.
{"formula": "La5Ni2Au", "space_group": "I4/mcm", "property": "electric field gradients and quadrupole couplings", "method": {"name": "r²SCAN", "program": "dft", "known_error": "In our tests on 74 crystals, none a known magnet or with a U, 83 quadrupole couplings lay typically 10% from the measured ones, but small ones can be far off, and in four salts with nearly degenerate d orbitals Fe's Mössbauer splittings were mostly 1.6 to 3 times too large."}, "notes": ["Spin–orbit coupling is left out, which can move the gradients at and beside Au. In our tests it moved some heavy elements' by next to nothing, and Bi's in Bi₂Se₃ by over half.", "The gradients are those of the magnetic state, whose order, uneven filling of the orbitals or slight distortion can give a site a gradient or an asymmetry that the structure's symmetry forbids."], "caution": "Some of these results are doubtful; see the notes after them.", "values": {"sites": null}, "structure": {"cell": {"a": 8.047, "c": 13.295}, "sites": [["La", "4c", 0, 0, 0], ["La", "16l", 0.1607, 0.6607, 0.139], ["Ni", "8h", 0.382, 0.882, 0], ["Au", "4a", 0, 0, 0.25]], "relaxed_in": "r²SCAN", "starting_structure": "a calculated one from the Alexandria database"}, "ground_state": {"method": "r²SCAN", "program": "dft", "energy_above_hull_meV_per_atom": 23, "magnetic_order": "ferromagnetic"}, "notes_on_the_results": {"notes": ["The gradients are for atoms at rest. Vzz is the tensor's principal value of largest size, in 10²¹ V/m², and η its asymmetry. C_Q is the size of eQVzz/h, for ¹⁹⁷Au, which has spin 3/2 and Q = +547 mb (Stone, IAEA, INDC(NDS)-0833, 2021). A site's number counts its element's sites in the structure's order. None is given as a value, since a gradient at Au didn't settle.", "The gradient at Au didn't settle, since its Vzz of about −0.14 changes by 0.19 on a coarser mesh of k-points.", "Vzz at other sites: La1 −1.21, La2 +6.49, Ni −4.98.", "At another element's site that isn't called unsure, a coarser mesh of k-points may change the gradient by up to a quarter, or by 0.04 × 10²¹ V/m² where it is small.", "The remaining notes are on the crystal's structure and ground state.", "DFT often gives a metal weak moments that the real one lacks, so this one's may not be real."]}, "run_times": {"this_property": ["r²SCAN single point with electric field gradients, 2 runs (16 atoms, spin-polarised, 800 eV cutoff): 1.7 min (432 k-points) and 2.4 min (200 k-points) on 16 vCPUs."]}}